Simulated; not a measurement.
{"material": "amorphous Ge₃₂S₄₈Te₂₀", "nominal_atomic_percent": {"Ge": 32.0, "S": 48.0, "Te": 20.0}, "how_its_cells_were_made": "A learned potential (a NEP) cooled 6 melts of about 100 atoms (starting temperature 1200 K) at 0.7 K/ps, under 0.3 GPa, and another, PET-MAD, annealed them. VASP, in r²SCAN+rVV10 without spin, then relaxed each glass's atoms and volume at 0 K. The melts were cooled under a load, which was chosen to bring six trial glasses near their measured densities. So fast a quench leaves more disorder than a real glass has, and the composition may really crystallise or unmix.", "cell": "Number 3 of 6. One cell's values scatter about the glass's.", "atoms_in_the_cell": {"Ge": 32, "S": 48, "Te": 20}, "structure": {"method": "A learned potential's quench, last relaxed in r²SCAN+rVV10 by our DFT code.", "cubic_cell_side_angstrom": 14.361, "positions_angstrom": {"Ge": [[3.01, 13.73, 0.02], [0.6, 12.31, 4.88], [10.85, 0.05, 8.56], [4.32, 3.22, 4.73], [3.32, 2.5, 7.84], [4.39, 6.88, 4.71], [11.42, 2.39, 10.53], [12.52, 13.26, 3.54], [10.41, 6.9, 4.68], [9.47, 13.92, 1.81], [6.46, 0.9, 13.66], [7.75, 10.11, 9.84], [2.38, 9.23, 5.42], [8.51, 3.61, 12.42], [7.54, 13.13, 8.58], [8.76, 10.52, 13.64], [4.07, 10.16, 1.05], [6.01, 0.94, 6.46], [11.85, 3.82, 5.84], [10.83, 3.78, 0.43], [13.94, 5.2, 0.65], [11.73, 8.15, 12.96], [4.11, 2.17, 1.45], [10.69, 1.77, 4.18], [8.83, 7.02, 10.87], [7.15, 8.52, 3.84], [1.19, 2.34, 13.77], [4.01, 13.54, 8.46], [1.13, 11.42, 8.26], [7.17, 11.14, 2.44], [11.92, 7.5, 2.24], [1.48, 5.39, 12.18]], "S": [[3.59, 3.88, 2.75], [0.25, 14.08, 3.55], [4.58, 13.61, 6.32], [11.62, 13.31, 1.49], [8.4, 4.85, 10.53], [11.9, 5.99, 6.09], [6.1, 1.89, 4.46], [5.86, 11.74, 0.79], [13.73, 6.22, 2.6], [9.33, 1.7, 2.46], [2.47, 11.61, 0.03], [10.46, 2.5, 12.61], [2.32, 7.43, 4.06], [7.19, 11.03, 7.87], [13.03, 11.3, 4.47], [10.14, 6.1, 2.58], [9.78, 2.07, 9.15], [2.58, 0.79, 9.12], [3.34, 2.9, 13.88], [8.02, 0.09, 6.83], [6.3, 2.1, 1.16], [11.15, 14.14, 5.05], [1.05, 0.14, 13.53], [0.52, 3.36, 11.9], [8.37, 12.78, 3.36], [7.17, 7.95, 9.64], [2.63, 2.16, 5.72], [8.6, 4.51, 0.04], [5.55, 2.55, 7.96], [6.05, 10.43, 4.25], [5.8, 13.84, 9.76], [5.75, 7.01, 2.95], [8.39, 9.26, 2.13], [1.44, 6.15, 14.27], [0.68, 13.18, 6.94], [9.76, 3.04, 5.76], [14.27, 3.0, 1.1], [12.04, 9.07, 0.73], [9.25, 13.17, 9.96], [6.78, 2.27, 11.9], [2.44, 11.17, 4.27], [4.68, 14.12, 12.9], [11.63, 8.66, 4.12], [3.32, 11.45, 8.85], [12.55, 2.97, 3.89], [4.85, 5.05, 5.89], [3.33, 0.19, 2.08], [12.17, 5.54, 13.71]], "Te": [[11.06, 11.02, 12.29], [10.43, 10.39, 9.65], [4.28, 8.69, 12.88], [2.15, 4.76, 8.56], [12.62, 4.57, 9.59], [6.84, 11.2, 11.93], [12.79, 0.26, 10.58], [4.07, 4.87, 11.54], [0.46, 9.19, 7.11], [8.69, 13.86, 13.72], [4.2, 6.47, 9.25], [13.48, 2.88, 7.62], [8.29, 7.56, 5.97], [1.44, 9.48, 11.86], [8.93, 7.77, 13.33], [0.38, 7.15, 10.65], [10.96, 7.64, 9.47], [14.06, 11.3, 10.41], [5.22, 6.21, 13.68], [4.64, 8.62, 6.63]]}}, "density": {"method": "The volume that VASP's r²SCAN+rVV10 gave after the learned potential's quench.", "known_error": "It was about 4% under the measured density in 32 chalcogenide glasses and films.", "g_per_cm3": 3.6}, "thermal_conductivity": {"method": "Calculated by the harmonic theory of Allen and Feldman, in r²SCAN+rVV10 without spin, by our plane-wave PAW DFT code. That relaxed the cell's atoms again at its volume, to 0.003 eV/Å, and found its force constants by perturbation theory, at 300 eV and Γ. They were interpolated to 4×4×4 wavevectors, with the long-ranged forces of the Born charges. A mode's diffusivity sums its couplings to the others by the heat flux, and we gave that sum's delta function a Gaussian's standard deviation of 0.51 meV, which is four spacings of the lower half of the modes. The modes have Bose–Einstein statistics, and the structure is frozen at every temperature. Anharmonicity, the long free paths of sound waves, any electrons' heat and a film's interfaces are left out.", "known_error": "It usually reads low, and it failed its check on changes. For about 35 chalcogenide glasses and films at room temperature, it gave a median of about 0.75 of the measured value, and 0.6 to 1.15 for eight in ten. Most bulk selenides read about 0.7, as did Ge₂Sb₂Te₅, the best-measured film, while one laboratory's films and two Te-rich glasses mostly read high. It followed the changes among bulk Ge–Ga–Se glasses, but among like tellurides it did worse than assuming none. Other temperatures are unchecked, and many such glasses soften or crystallise below 600 K.", "at_300_k_w_per_m_k": 0.173, "along_x_y_and_z_at_300_k_w_per_m_k": [0.17, 0.221, 0.129], "by_temperature_w_per_m_k": {"100 K": 0.145, "150 K": 0.159, "200 K": 0.167, "250 K": 0.171, "300 K": 0.173, "400 K": 0.176, "500 K": 0.177, "600 K": 0.178}}, "dielectric_response": {"method": "Perturbation theory in r²SCAN+rVV10 by our DFT code, on one shifted k-point, with the ions' part from the harmonic modes at Γ. One soft mode can dominate that part in a cell.", "known_error": "These weren't checked against measurements, and defect levels in a quenched cell's gap can inflate them. In 99 chalcogenide cells the electronic constant was a median 6% above that of a method in VASP, and the static one 9%. In this cell, the program warned that the k-points may be too few for this response.", "electronic_dielectric_constant": 6.82, "static_dielectric_constant": 11.9, "mean_born_charges_e": {"Ge": 2.56, "S": -1.57, "Te": -0.33}}, "run_times": ["r²SCAN+rVV10 relaxation, perturbation theory with a field and Allen–Feldman sums in our DFT code (100 atoms): 510 s on 16 vCPUs (AMD EPYC)."]}